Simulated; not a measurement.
{"property": "adsorption energy beyond DFT", "adsorbate": "SiCl4", "adsorbate_name": "silicon tetrachloride", "adsorbate_formula": "Cl4Si", "surface": "bare TiN(100)", "series": ["Adsorption of the chlorosilanes on bare TiN(100), changing the number of Cl", "Adsorption of the methylchlorosilanes on bare TiN(100), changing the number of Cl", "Adsorption of the compounds SiX4 on bare TiN(100), changing the ligands", "Adsorption of the compounds MCl4 on bare TiN(100), changing the central atom M", "Adsorption of SiCl4 on the bare (100) faces of cubic nitrides and carbides, changing the compound", "Adsorption of SiCl4 on the metals, nitrides and oxides that meet in selective deposition, changing the surface"], "definition": "The energy of the slab with one adsorbate, less those of the relaxed clean slab and the free adsorbate, so that a negative one means binding. It has no zero-point, thermal or spin–orbit term.", "slab": "The slab was cut from the bulk crystal, with 4 atomic layers. The lowest 2 are held at the bulk's places. Its cell has 52 Ti and 52 N, and one adsorbate on one side, which is 0.86 per nm².", "structures": "A value beyond DFT is from single points on r²SCAN+rVV10's lattice and structures, and not at its own minimum. The structure with the adsorbate is the lowest found in which it stays whole, from poses that learned potentials proposed. Its Si is bonded to 1 N of the surface; 4 of its Cl are each bonded to 1 Ti of the surface.", "methods": {"RPA": "Exact exchange and the RPA's correlation on PBEsol's orbitals, with PAW, cutoffs of 570 eV for the orbitals and 200 eV for the response, and the DFT code's own corrections for that cutoff and for the mesh. It takes the whole slab, without spin, in a cell 22 Å high, with a shifted 2×2 mesh, and the free adsorbate in a box. The slab has Fermi–Dirac smearing of 0.1 eV.", "the functionals": "Plane-wave PAW DFT, with a dipole correction and Gaussian smearing of 0.2 eV, extrapolated to none. r²SCAN+rVV10 relaxed the slabs at a cutoff of 570 eV with a shifted 2×2 mesh, and their energies are single points with a Γ-centred 3×3 mesh. rev-vdW-DF2 and vdW-DF2 each relaxed the lowest structure and its references again, with no search of its own (so a looser form may be lower in it) and with the slab scaled to its own lattice, at 510 eV (570 for vdW-DF2). The free adsorbate is in a box, at Γ with 0.01 eV of smearing. The DFT code's cutoffs are the middle of a smooth edge, and its single points have its search for lower electronic states. The slab's runs have no spin."}, "known_errors": {"beyond DFT": "This sort of face and adsorbate is unchecked against measurements. In tests of convergence alone, a finer mesh or a higher response cutoff moved the RPA by 0.01 eV (1%) on average.", "the functionals": "Against 5 measured energies of small molecules on RuO₂, IrO₂ and TiN, r²SCAN+rVV10 failed our check. It missed them by 0.47 eV on average (41% of their mean), mostly binding too strongly. The other methods' errors in the energies were 31% in rev-vdW-DF2, 17% in vdW-DF2 and 36% in RPBE. None of those adsorbates had Cl or Si. Against the RPA on its own structures, on Cu, Ru, Mo and TiN, r²SCAN+rVV10 bound molecules more strongly by 0.42 eV on average (44%, in 38 cases), and atoms and radicals by 0.45 eV (12%, in 17). rev-vdW-DF2 did so by 21% and 13%. In 70 random cases, two searches that were at least as thorough as this one differed by over 0.05 eV in five (by up to 1.2 eV, or about 50%), and in a sixth only one of them found a minimum with the molecule whole. So a lower structure is missed in a few per cent or more. In 25 cases, 1.3 to 2 times the area moved the energy by 0.02 eV on average (1%), and 0.19 at most. On ten metallic faces two more held layers moved CO's and O's energies by 0.06 eV on average (2%), and by 0.13 at most. "}, "notes": ["In r²SCAN+rVV10 the search also met a lower product of a reaction, so the whole adsorbate is at best metastable."], "adsorption_energy_eV": {"RPA": -1.71, "r²SCAN+rVV10": -2.17, "rev-vdW-DF2": -1.94}, "agreement": "All the methods agree on the sign.", "structure": {"about": "In Å, from the slab's nearest atom, with z along the outward normal.", "cell_ang": [[10.77, 0.0, 0.0], [0.0, 10.77, 0.0], [0.0, 0.0, 27.0]], "adsorbate": ["Si 0.00 0.00 1.71", "Cl 0.42 -2.12 2.23", "Cl 2.12 0.43 2.22", "Cl -2.12 -0.42 2.22", "Cl -0.42 2.12 2.23"], "nearest_atoms_of_the_slab": ["N 0.00 0.00 0.00", "Ti 2.20 0.43 -0.38", "Ti -2.19 -0.43 -0.38", "Ti 0.43 -2.19 -0.38", "Ti -0.43 2.19 -0.38", "N -4.17 -0.84 -0.31", "N 4.17 0.84 -0.31", "N 0.84 -4.17 -0.31", "N -0.84 4.17 -0.31", "N 1.67 2.50 -0.34", "N -1.67 -2.50 -0.34", "N -2.50 1.67 -0.34", "N 2.50 -1.67 -0.35"]}, "run_times": ["the RPA on PBEsol's orbitals, in the DFT code (109 atoms): 221 s on one H200.", "the RPA on PBEsol's orbitals, in the DFT code (104 atoms): 227 s on one H100.", "the RPA on PBEsol's orbitals, for the free adsorbate, in the DFT code (5 atoms): 21 s on one H100."]}